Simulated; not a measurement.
{"formula": "Cs2RbTl2Br7", "space_group": "I4/mmm", "property": "electric field gradients and quadrupole couplings", "method": {"name": "r²SCAN+rVV10", "program": "dft", "known_error": "In our tests on 74 crystals, 83 quadrupole couplings of various elements lay typically 10% from the measured ones, and within 25% four times in five, though small ones can be far off."}, "notes": ["The gradients are for atoms at rest. Vzz is the tensor's principal value of largest size. A coupling is the size of eQVzz/h, for the isotope's tabulated quadrupole moment Q (Stone, IAEA, INDC(NDS)-0833, 2021). A site's number counts its element's sites in the structure's order.", "Spin–orbit coupling is left out, which can move the gradients at and beside Tl. In our tests it moved some heavy elements' by next to nothing, and Bi's in Bi₂Se₃ by over half.", "We haven't compared a gradient at Tl with measurement, so the known error doesn't cover it."], "caution": "Some of these results are doubtful; see the notes after them.", "structure": {"cell": {"a": 5.676, "c": 29.353}, "sites": [["Cs", "4e", 0, 0, 0.18], ["Rb", "2a", 0, 0, 0], ["Tl", "4e", 0, 0, 0.3999], ["Br", "2b", 0, 0, 0.5], ["Br", "4e", 0, 0, 0.3008], ["Br", "8g", 0, 0.5, 0.0947]], "relaxed_in": "r²SCAN+rVV10", "starting_structure": "a calculated one from the Alexandria database"}, "values": {"sites": {"Cs": {"Vzz_1e21_V_per_m2": -2.48, "asymmetry": 0.0, "isotope": "133Cs", "quadrupole_coupling_size_MHz": 0.206, "highest_NQR_line_MHz": 0.044}, "Rb": {"Vzz_1e21_V_per_m2": 0.65, "asymmetry": 0.0, "isotope": "87Rb", "quadrupole_coupling_size_MHz": 2.09, "highest_NQR_line_MHz": 1.05}, "Tl": {"Vzz_1e21_V_per_m2": 0.46, "asymmetry": 0.0}, "Br1": {"Vzz_1e21_V_per_m2": 24.4, "asymmetry": 0.0, "Vzz_axis": "along c (towards a neighbouring Tl)", "isotope": "79Br", "quadrupole_coupling_size_MHz": 182, "highest_NQR_line_MHz": 91.0}, "Br2": {"Vzz_1e21_V_per_m2": 16.0, "asymmetry": 0.0, "Vzz_axis": "along c (towards a neighbouring Tl)", "isotope": "79Br", "quadrupole_coupling_size_MHz": 119, "highest_NQR_line_MHz": 59.5}, "Br3": {"Vzz_1e21_V_per_m2": 31.8, "asymmetry": 0.04, "Vzz_axis": "at right angles to c (towards a neighbouring Tl)", "isotope": "79Br", "quadrupole_coupling_size_MHz": 237, "highest_NQR_line_MHz": 119}}}, "ground_state": {"method": "r²SCAN+rVV10", "program": "dft", "energy_above_hull_meV_per_atom": 52, "magnetic_order": "none"}, "notes_on_the_results": {"notes": ["By Löwdin's projections, Br1's p orbital along the axis of Vzz holds 1.62 electrons, and the two across it 1.93 each on average; Br2's p orbital along the axis of Vzz holds 1.69 electrons, and the two across it 1.87 each on average; Br3's p orbital along the axis of Vzz holds 1.57 electrons, and the two across it 1.89 each on average. These counts move charge from anions to cations, so they compare only between sites with like neighbours, and to about 0.03 electron. In our tests such counts followed large changes of a gradient, but not always those of about 10%.", "At Cs, Rb and Tl, a coarser mesh of k-points may change the gradient by up to a quarter, or by 0.04 × 10²¹ V/m² where it is small.", "The remaining notes are on the crystal's structure and ground state.", "In our runs, under 1% of the halogen-rich crystals that began from a measured structure were metals without moments. So the real crystal may distort, split its valences or take moments, and have a gap, though HSE06 seldom opened one in such a metal's own structure."]}, "run_times": {"this_property": ["r²SCAN+rVV10 single point with electric field gradients, 2 runs (12 atoms): 10 s (243 k-points) and 21 s (512 k-points) on 16 vCPUs (Intel Xeon).", "r²SCAN+rVV10 single point (12 atoms, 243 k-points): 18 s on 16 vCPUs (Intel Xeon).", "Together these used 13 vCPU-minutes."]}}